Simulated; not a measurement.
{"formula": "Bi2MgO6", "space_group": "P4_2/mnm", "property": "Seebeck coefficient against doping and temperature", "of": {"carriers": "electrons"}, "method": {"name": "Boltzmann equation at a constant relaxation time, on r²SCAN's bands with spin–orbit coupling", "program": "The DFT code and BoltzTraP2 26.3.1", "known_error": "In our tests on six undoped semimetals at 300 K, it had the wrong sign in four, and missed the measured coefficients by 9 to 177 μV/K. In our tests on 18 doped crystals with gaps under 1 eV in r²SCAN, it missed 76 measured coefficients by 24 μV/K in the median, and nine in ten by under 100. Our checks add no k-points between the lines that a note describes, so a value can occasionally be off by several times what they show, above all where many bands cross near an edge, as in a supercell."}, "notes": ["The undoped values hang on the gap, and the coefficient above all on the assumption that electrons and holes have the same relaxation time.", "Each mass is that of one parabolic band with as many electrons and the same conductivity or Seebeck coefficient. Those are of the electrons alone, and count the undoped crystal's own among them.", "The values without an axis are for grains of all orientations side by side.", "While one sign of carrier conducts, the coefficient depends on how the relaxation time changes with energy, and not on its length. The second set of values has scattering in proportion to the density of states, which in doped crystals missed measurements by more, nearly always falling short, and sometimes had the wrong sign.", "The highest power factor is sought among the dopings of 10¹⁷ to 10²¹ per cm³ that give the coefficient the carriers' own sign, and leave the Fermi level within 0.5 eV of the gap.", "Doping only moves the Fermi level in the static crystal's bands, which is crude at 10²¹ per cm³. Phonon drag and polarons are left out, and whether the crystal can be so doped or so heated isn't calculated.", "The remaining notes are on the crystal's structure and ground state.", "The ground state's two gaps alone don't show whether spin–orbit coupling has inverted the bands."], "caution": "Some of these results are doubtful; see the notes after them.", "structure": {"cell": {"a": 4.843, "c": 9.762}, "sites": [["Bi", "4e", 0, 0, 0.333], ["Mg", "2a", 0, 0, 0], ["O", "4f", 0.3035, 0.3035, 0], ["O", "8j", 0.3075, 0.3075, 0.3344]], "relaxed_in": "r²SCAN", "starting_structure": "a calculated one from the Materials Project"}, "values": {"net_doping_per_cm3": [1e+18, 1e+19, 1e+20, 1e+21], "seebeck_coefficient_microvolt_per_K": {"300 K": [-236, -110, -31, null], "600 K": [-148, -151, -62, null], "900 K": [-124, -131, -90, null]}, "seebeck_coefficient_with_scattering_by_density_of_states_microvolt_per_K": {"300 K": [-208, null, -11, null], "600 K": [-153, -115, -24, null], "900 K": [-122, -111, -40, null]}, "seebeck_coefficient_by_axis_microvolt_per_K": {"a": {"300 K": [-234, -110, -31, null], "600 K": [-142, -148, -61, null], "900 K": [-119, -127, -89, null]}, "c": {"300 K": [null, null, -32, null], "600 K": [-159, -156, -63, null], "900 K": [-134, -138, -92, null]}}, "conductivity_over_relaxation_time_1e18_per_ohm_m_s": {"300 K": [0.19, 1.3, 10, null], "600 K": [1.0, 1.6, 9.8, null], "900 K": [2.6, 2.9, 9.5, null]}, "conductivity_over_relaxation_time_by_axis_1e18_per_ohm_m_s": {"a": {"300 K": [0.19, 1.3, 9.7, null], "600 K": [1.0, 1.6, 9.5, null], "900 K": [2.5, 2.9, 9.3, null]}, "c": {"300 K": [null, 1.4, 10, null], "600 K": [1.0, 1.6, 10, null], "900 K": [2.6, 3.0, 10, null]}}, "undoped_seebeck_coefficient_microvolt_per_K": {"300 K": -225, "600 K": -144, "900 K": -123}, "undoped_seebeck_coefficient_with_scattering_by_density_of_states_microvolt_per_K": {"300 K": -264, "600 K": -158, "900 K": -124}, "undoped_seebeck_coefficient_by_axis_microvolt_per_K": {"a": {"300 K": -217, "600 K": -138, "900 K": -118}, "c": {"300 K": null, "600 K": -156, "900 K": -133}}, "undoped_conductivity_over_relaxation_time_1e18_per_ohm_m_s": {"300 K": 0.098, "600 K": 0.95, "900 K": 2.5}, "undoped_conductivity_over_relaxation_time_by_axis_1e18_per_ohm_m_s": {"a": {"300 K": 0.099, "600 K": 0.95, "900 K": 2.5}, "c": {"300 K": null, "600 K": 0.95, "900 K": 2.6}}, "undoped_carriers_of_each_sign_per_cm3": {"300 K": 6.1e+17, "600 K": 6.7e+18, "900 K": 2e+19}, "fermi_level_above_the_conduction_band_bottom_eV": {"300 K": [-0.01, 0.08, 0.34, null], "600 K": [0.03, 0.07, 0.33, null], "900 K": [0.08, 0.1, 0.32, null]}, "conductivity_mass_in_electron_masses": {"300 K": [0.2, 0.21, 0.28, null], "600 K": [0.22, 0.23, 0.29, null], "900 K": [0.25, 0.25, 0.3, null]}, "seebeck_mass_in_electron_masses": {"300 K": [0.18, 0.19, 0.22, null], "600 K": [0.2, 0.2, 0.23, null], "900 K": [0.21, 0.21, 0.23, null]}, "highest_power_factor_over_relaxation_time_1e10_W_per_m_K2_s": {"300 K": 1.7, "600 K": 4.4, "900 K": 7.8}, "doping_at_that_power_factor_per_cm3": {"300 K": 7e+18, "600 K": 3e+19, "900 K": 8e+19}, "seebeck_coefficient_at_that_power_factor_microvolt_per_K": {"300 K": -131, "600 K": -113, "900 K": -101}, "gap_of_these_bands_eV": 0.14}, "ground_state": {"method": "r²SCAN", "program": "dft", "energy_above_hull_meV_per_atom": 14, "magnetic_order": "none"}, "notes_on_the_results": {"notes": ["The undoped crystal's own electrons and holes change the coefficient by 10 μV/K or more up to 10¹⁸ per cm³ at 300 K, up to 10¹⁹ at 600 K and up to 10¹⁹ at 900 K, and the second set's often at heavier doping and lower temperature too. Those values hang on the gap, and on giving electrons and holes the same relaxation time. r²SCAN usually makes a gap too narrow. HSE06 gives these bands a gap of 1.09 eV.", "The bands have a gap of 0.14 eV, against a gap of 0.10 eV without spin–orbit coupling. A narrow gap or an overlap can change much with the method, and these results with it.", "Within 0.3 eV of their bottom, the conduction bands have minima at Γ (one valley).", "The sums count the calculated bands' states within 1.2 eV of the band edges, with BoltzTraP2's limit on the Fermi function's argument (fd._FD_XMAX) set to 60. For the second set, our script finds the mean squared velocity at each energy in bins of 0.005 meV, on up to eight randomly shifted k-meshes.", "BoltzTraP2 interpolated the bands from 199 k-points that symmetry leaves distinct, and misses further points near the edges by about 1 meV. The crystal's lattice planes lie up to 9.8 Å apart, so each k-point near a band edge was put on a line of 12 across the zone, at right angles to those planes. As a check, the sums were repeated with lines of half as many, and with a Fourier series that is smoother from one line to the next, and on a coarser mesh of the interpolated bands, each time with other random shifts. That changes the given tables of Seebeck coefficients and conductivities by 3% or less, with a coefficient's size taken as at least 86 μV/K and at most 500. Any that it changes by over 5%, or doesn't give, is null, as is an axis's coefficient wherever its conductivity is. So is any mass or power factor that rests on one, or itself changes by over 10%, or whose best doping isn't settled.", "A Seebeck coefficient is also null where the Fermi level would lie over 0.5 eV beyond the gap, which wasn't calculated.", "The remaining notes are on the crystal's structure and ground state.", "In r²SCAN, a gap as narrow as this crystal's is often half the real one, or less."]}, "run_times": {"this_property": ["r²SCAN+SOC single point with band energies, 4 runs (18 atoms, 72 k-points): from 30 s (bands at 19 k-points) to 2.1 min (bands at 135 k-points) on 16 vCPUs, summing to 4.1 min.", "BoltzTraP2, band interpolation and Boltzmann transport, 4 runs (18 atoms, 13 bands): from 8 s (136 irreducible k-points) to 33 s (199 irreducible k-points) on 4 vCPUs (AMD EPYC), summing to 60 s.", "BoltzTraP2, band interpolation and search for valleys (18 atoms, 13 bands, 70 irreducible k-points): 2 s on 4 vCPUs (AMD EPYC).", "Together these used 70 vCPU-minutes."]}}